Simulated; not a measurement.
{"formula": "Co3AsO8", "space_group": "C2/m", "property": "a calculation that gave no result", "of": {"calculation": "a slab", "settings": {"faces": 3, "most_electrons": 3000, "hybrid_electrons": 1650, "states": true, "thickness": 12, "hybrid": true}, "face": "(0 0 1)", "cut": "1 of 2"}, "method": {"name": "a slab, for the crystal as relaxed in r²SCAN+U (U = 2.3 eV on Co)", "program": "dft"}, "notes": ["The remaining notes are on the crystal's structure and ground state.", "In our tests on oxides, the gap in r²SCAN with a U missed measured ones by 0.5 eV on average, and was about as often too wide as too narrow.", "r²SCAN+U can choose the wrong magnetic order, or give one to a crystal that really has none.", "With a U, an order of the d orbitals can distort a crystal far more than it really does."], "caution": "Some of these results are doubtful; see the notes after them.", "structure": {"cell": {"a": 9.64, "b": 5.616, "c": 5.621, "beta": 125.65}, "sites": [["Co", "2a", 0, 0, 0], ["Co", "4e", 0.25, 0.25, 0], ["As", "2c", 0, 0, 0.5], ["O", "4i", 0.2351, 0, 0.7544], ["O", "4i", 0.2412, 0, 0.2043], ["O", "8j", 0.012, 0.2224, 0.7547]], "relaxed_in": "r²SCAN+U (U = 2.3 eV on Co)", "starting_structure": "a calculated one, made by putting other elements into a structure from the Materials Project or the Crystallography Open Database and relaxing it with the learned potential PET-OMat"}, "ground_state": {"method": "r²SCAN+U", "program": "dft", "energy_above_hull_meV_per_atom": 139, "magnetic_order": "antiferromagnetic"}, "notes_on_the_results": {"notes": ["Those differ slightly, which adds to the error of any difference between the runs, and can by itself fail a check.", "The slab of (0 0 1) gave no values. A run needed more time or memory than it was given.", "The remaining notes are on the crystal's structure and ground state.", "The crystal's relaxation began in space group R-3m with 12 atoms in the primitive cell, and didn't keep that symmetry."]}, "run_times": {"this_calculation": ["The learned potential PET-OMat, first guess at the structure, which DFT may not use (24 atoms): 11 s on 4 vCPUs (AMD EPYC).", "The learned potential PET-OMat, screening and relaxations of candidate slabs, 4 runs: from 1.8 min (at most 96 atoms, 1 face) to 4.1 min (at most 200 atoms, 3 faces) on 16 vCPUs, summing to 13 min.", "r²SCAN+U single point, with its SCF unconverged, 3 runs (120 atoms, 9 k-points, spin-polarised, cell with vacuum): 99 min to 2.6 h each on 16 vCPUs, summing to 6.4 h.", "r²SCAN+U single point, with its SCF unconverged, 4 runs (120 atoms, 12 k-points, spin-polarised, cell with vacuum): 21 to 62 min each on 32 vCPUs, summing to 3.0 h.", "r²SCAN+U single point (120 atoms, 9 k-points, spin-polarised, cell with vacuum): 5.0 h on 32 vCPUs (AMD EPYC).", "r²SCAN+U single point, 14 runs (spin-polarised): from 13 s (24 atoms, 72 k-points) to 7.9 min (120 atoms, 15 k-points, cell with vacuum) on 16 vCPUs, summing to 32 min.", "r²SCAN+U relaxation in a fixed cell, 11 runs (spin-polarised): from 51 s (24 atoms, 63 k-points, 6 steps) to 12 min (120 atoms, 12 k-points, cell with vacuum, 7 steps) on 16 vCPUs (AMD EPYC), summing to 57 min.", "r²SCAN+U single point with band energies, 3 runs (120 atoms, spin-polarised, cell with vacuum): from 8.7 min (16 k-points, bands at 20 k-points) to 13 min (15 k-points, bands at 22 k-points) on 16 vCPUs (AMD EPYC), summing to 31 min.", "r²SCAN+U single point with band energies (24 atoms, 36 k-points, bands at 1 k-point, spin-polarised): 57 s on 4 vCPUs (Intel Xeon).", "HSE06 single point with band energies (24 atoms, 36 k-points, bands at 1 k-point, spin-polarised): 1.9 min on 16 vCPUs (AMD EPYC).", "HSE06 single point, with its SCF unconverged, 4 runs (72 atoms, spin-polarised, cell with vacuum): from 22 min to 28 min (both of those: 9 k-points) on 16 vCPUs (AMD EPYC), summing to 1.7 h.", "HSE06 single point, with its SCF unconverged, 2 runs (72 atoms, 6 k-points, spin-polarised, cell with vacuum): 16 to 19 min each on 32 vCPUs (AMD EPYC).", "r²SCAN+U single point, out of memory, 3 runs (120 atoms, spin-polarised, cell with vacuum): from 7 s (9 k-points) to 14 s (12 k-points) on 32 vCPUs, summing to 35 s.", "Together these used 439 vCPU-hours."]}}